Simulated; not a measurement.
{"formula": "Ca4Au", "space_group": "Pm-3m", "property": "plasma frequency and Fermi velocity", "method": {"name": "r²SCAN", "program": "The DFT code and BoltzTraP2 26.3.1", "known_error": "In our tests on 28 metals, its plasma frequencies missed the measured ones by 13% in the median and were mostly too high, most of all in the magnets Fe and FeSn, at 1.7 and 2.6 times the measured."}, "notes": ["BoltzTraP2 interpolated the bands from 280 irreducible k-points. The sums over the Fermi surface are at 300 K, without spin–orbit coupling. The plasma frequency is Drude's, unscreened. All electrons are taken to have one mean free path λ, which isn't calculated. Correlations that make electrons heavier are left out.", "These are the figures of the magnetic order that is given, and can change much with that order."], "caution": "The crystal's structure or ground state is in some doubt; see the notes after the results.", "values": {"plasma_frequency_eV": 3.33, "rms_fermi_velocity_1e5_m_per_s": 5.41, "resistivity_times_mean_free_path_1e-16_ohm_m2": 26.2, "spin_polarisation_of_current_percent": -7}, "structure": {"cell": {"a": 5.794}, "sites": [["Ca", "1a", 0, 0, 0], ["Ca", "3c", 0, 0.5, 0.5], ["Au", "1b", 0.5, 0.5, 0.5]], "relaxed_in": "r²SCAN", "starting_structure": "a calculated one from the Alexandria database"}, "ground_state": {"method": "r²SCAN", "program": "dft", "energy_above_hull_meV_per_atom": 62, "magnetic_order": "ferromagnetic", "kind_of_order_is_decided_in_this_method": false}, "notes_on_the_results": {"notes": ["The mean plasma frequency is 2.27 eV for the majority spin and 2.43 eV for the minority spin, which add in squares. In these sums the two spins have 0.31 and 0.25 states per eV and atom, with root-mean-square velocities of 4.95 and 5.94 × 10⁵ m/s. With one relaxation time, the current's spin polarisation is 7%, in favour of the minority spin.", "The remaining notes are on the crystal's structure and ground state.", "The magnetic order is undecided, since no order with opposed spins was tried. DFT often gives a metal weak moments that the real one lacks, so this one's may not be real."]}, "run_times": {"this_property": ["r²SCAN single point with band energies, 2 runs (5 atoms, 500 k-points, spin-polarised): 35 s (bands at 28 k-points) and 42 s (bands at 55 k-points) on 4 vCPUs (Intel Xeon).", "r²SCAN single point with band energies, 5 runs (5 atoms, 500 k-points, spin-polarised): from 7 s (bands at 110 k-points) to 27 s (bands at 320 k-points) on 16 vCPUs, summing to 85 s.", "BoltzTraP2, band interpolation and Boltzmann transport, 4 runs (5 atoms, 11 bands): from 6 s (280 irreducible k-points) to 8 s (55 irreducible k-points) on 4 vCPUs (AMD EPYC), summing to 28 s.", "Together these used 30 vCPU-minutes."]}}